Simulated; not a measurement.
{"formula": "C4H3CuI2N2", "space_group": "P2_12_12_1", "property": "band gap", "method": {"name": "HSE06, without phonons or spin–orbit coupling, but for the values that name the coupling", "program": "dft", "known_error": "In our tests on 80 compounds of Cu or Ag, HSE06 missed the measured gap by 0.35 eV on average, and was usually too narrow."}, "notes": ["The change that spin–orbit coupling makes to the gap is from HSE06 made self-consistent with it.", "Coordinates of k are in the reciprocal axes of the conventional cell.", "The remaining notes are on the crystal's structure and ground state.", "Another structure of this formula may hold other molecules, as an isomer does, and then isn't a form of the same compound.", "r²SCAN binds monovalent Cu in halides too weakly against divalent Cu and the metal, by 0.3 to 0.5 eV for each Cu atom in our tests against measurement. So it makes the real CuCl, CuBr and CuI unstable, and halides with less Cu too stable."], "caution": "The crystal's structure or ground state is in some doubt; see the notes after the results.", "values": {"band_gap_eV": 2.03, "gap_type": "indirect", "valence_top_at": "Γ", "conduction_bottom_at": "zone-boundary point k = (0.5, 0, 0)", "least_direct_gap_eV": 2.41, "least_direct_gap_at": "Γ", "band_gap_with_spin_orbit_eV": 1.96, "least_direct_gap_with_spin_orbit_eV": 2.35}, "structure": {"cell": {"a": 4.064, "b": 10.782, "c": 17.498}, "sites": [["Cu", "4a", 0.1599, 0.2206, 0.0474], ["C", "4a", 0.0011, 0.5766, 0.315], ["C", "4a", 0.0361, 0.4713, 0.2704], ["C", "4a", 0.2189, 0.8563, 0.1395], ["C", "4a", 0.2541, 0.9599, 0.0927], ["N", "4a", 0.0728, 0.8604, 0.2068], ["N", "4a", 0.1403, 0.0704, 0.1156], ["H", "4a", 0.0854, 0.6668, 0.2956], ["H", "4a", 0.1543, 0.476, 0.2149], ["H", "4a", 0.1296, 0.045, 0.5369], ["I", "4a", 0.0949, 0.3174, 0.6043], ["I", "4a", 0.1536, 0.1402, 0.9082]], "relaxed_in": "r²SCAN+rVV10", "starting_structure": "a measured one from the Crystallography Open Database"}, "ground_state": {"method": "r²SCAN+rVV10", "program": "dft", "energy_above_hull_meV_per_atom": 299, "band_gap_eV": 1.09, "band_gap_with_spin_orbit_eV": 1.05, "magnetic_order": "none"}, "notes_on_the_results": {"notes": ["The remaining notes are on the crystal's structure and ground state.", "Its volume ends 6% smaller than in the measured structure from which it began. The calculation leaves out thermal and zero-point expansion.", "Another structure of this formula, a measured one (COD 4313430) in space group P2_1/c, lies 15 meV per atom below the crystal."]}, "run_times": {"this_property": ["HSE06 single point with band energies (48 atoms, 12 k-points, bands at 4 k-points): 86 s on 32 vCPUs (Intel Xeon).", "HSE06 single point with band energies (48 atoms, 6 k-points, bands at 2 k-points): 37 s on 16 vCPUs (AMD EPYC).", "HSE06+SOC single point with band energies (48 atoms, 6 k-points, bands at 2 k-points): 7.5 min on 32 vCPUs (Intel Xeon).", "Together these used 5.0 vCPU-hours."]}}